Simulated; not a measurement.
{"formula": "KLiLa2Br8", "space_group": "P2/m", "property": "spin–orbit splittings at the band edges", "method": {"name": "r²SCAN with spin–orbit coupling", "program": "dft", "known_error": "In our tests on 11 semiconductors with no atom heavier than tellurium, r²SCAN's split-off energies were typically 5% under the measured ones (in Carrier and Wei, arXiv:cond-mat/0403409), while its gaps are usually too narrow, and its spin splittings have had only one test against measurement (Sakano et al., arXiv:1205.3005)."}, "notes": ["The bands, and so the gap, were made self-consistent with spin–orbit coupling, with no atom moved.", "The crystal has an inversion, which with time reversal keeps every level twofold, so no band's spins are split.", "Coordinates of k are in the reciprocal axes of the conventional cell.", "The remaining notes are on the crystal's structure and ground state.", "The gap of a halide in r²SCAN+rVV10 is typically 25 to 35% too narrow, by our tests."], "structure": {"cell": {"a": 6.681, "b": 9.039, "c": 6.949, "beta": 93.42}, "sites": [["K", "1a", 0, 0, 0], ["Li", "1b", 0, 0.5, 0], ["La", "2l", 0.5, 0.2584, 0.5], ["Br", "2m", 0.2644, 0, 0.6334], ["Br", "2n", 0.2551, 0.5, 0.6575], ["Br", "4o", 0.2416, 0.2832, 0.1541]], "relaxed_in": "r²SCAN+rVV10", "starting_structure": "a calculated one from the Alexandria database"}, "values": {"r²SCAN_gap_without_the_coupling_eV": 3.93, "r²SCAN_gap_with_the_coupling_eV": 3.8, "valence_top_at": "Γ", "conduction_bottom_at": "zone-boundary point k = (0, 0.5, 0.5)", "valence_spin_splitting_meV": 0, "valence_spin_splitting_coefficient_α_eV_Å": 0, "conduction_spin_splitting_meV": 0, "conduction_spin_splitting_coefficient_α_eV_Å": 0}, "ground_state": {"method": "r²SCAN+rVV10", "program": "dft", "energy_above_hull_meV_per_atom": 110, "magnetic_order": "none"}, "notes_on_the_results": {"notes": ["Without the coupling, neither edge is a threefold level that lies clear of the other bands, so no split-off energy is given."]}, "run_times": {"this_property": ["r²SCAN single point, 2 runs (12 atoms): 17 s (24 k-points) and 42 s (96 k-points) on 4 vCPUs (Intel Xeon).", "r²SCAN single point with band energies (12 atoms, 24 k-points, bands at 81 k-points): 7 s on 16 vCPUs (AMD EPYC).", "r²SCAN single point with band energies (12 atoms, 24 k-points, bands at 26 k-points): 35 s on 4 vCPUs (Intel Xeon).", "r²SCAN+SOC single point with band energies (12 atoms, 24 k-points, with a search for the band edges over many further k-points): 25 s on 16 vCPUs (Intel Xeon).", "Together these used 15 vCPU-minutes."]}}